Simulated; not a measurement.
{"formula": "Al2SbAs", "space_group": "I-42d", "property": "second-order optical susceptibility", "method": {"name": "r²SCAN perturbation theory to third order, for the electrons at low frequency with the ions held, on the structure from r²SCAN+rVV10", "program": "The DFT code, with our own scripts for the figures over directions", "known_error": "In our tests on 17 crystals with gaps over 1.5 eV in r²SCAN, a main entry was typically 15% from the one measured with infrared light and at worst 3 times it, in NaNO₂, and small entries were far rougher."}, "notes": ["The response has local fields but no excitons, and keeps r²SCAN's own gap, which is about 1.6 eV on its k-mesh, though a mesh can miss the band edges.", "d is half of χ⁽²⁾, in Voigt's notation with x, y and z along a, b and c. Symmetry, and Kleinman's at low frequency, gives the entries that aren't listed, and all change sign in the inverted crystal.", "A powder's d is Kurtz and Perry's root mean square over orientations, which ignores phase matching. The largest d is a size, without its sign.", "A direction in square brackets is a lattice vector's.", "The values leave out spin–orbit coupling.", "The remaining notes are on the crystal's structure and ground state.", "The gap in r²SCAN+rVV10 is typically 20 to 30% too narrow, by our tests.", "With spin–orbit coupling a gap in r²SCAN+rVV10 is usually too narrow, so it needn't be nearer the real one than the gap without."], "values": {"powder_d_pm_per_V": 33.9, "largest_d_with_pump_and_harmonic_polarised_alike_pm_per_V": 46.4, "light_polarised_for_that_d": "along [221]", "d_pm_per_V": {"d14": -40.1}, "refractive_indices_for_light_polarised": {"across c": 3.06, "along c": 3.06}, "miller_ratio_pm_per_V": 0.058}, "structure": {"cell": {"a": 5.914, "c": 11.784}, "sites": [["Al", "8d", 0.2763, 0.25, 0.125], ["Sb", "4a", 0, 0, 0], ["As", "4b", 0, 0, 0.5]], "relaxed_in": "r²SCAN+rVV10", "starting_structure": "a calculated one from the Alexandria database"}, "ground_state": {"method": "r²SCAN+rVV10", "program": "dft", "energy_above_hull_meV_per_atom": 18, "magnetic_order": "none"}, "notes_on_the_results": {"notes": ["Miller's ratio is the powder's d over the cube of the mean linear susceptibility. The run bounds its own numerical error at 0.07 pm/V in an entry of d."]}, "run_times": {"this_property": ["r²SCAN DFPT Raman tensors and χ⁽²⁾ with their ground state (8 atoms, 4×4×4 k-mesh, 9×9×9 k-mesh for the density and further k-points of its own for the field's response): 2.5 min on 16 vCPUs (AMD EPYC)."]}}